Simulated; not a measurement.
{"fragment": "CCHCCCHCHCC", "formula": "C8H3", "face": "Rh(100)", "about": "Part of a network of reactions for the thermal atomic layer deposition of Rh on itself. The slab was cut from the crystal at rev-vdW-DF2's lattice (a = 3.811 Å), and is 7.6 Å thick, with its lowest 60% of atoms held. In rev-vdW-DF2 its surface energy is 14% above that of the lowest face that was tried, (111). In rev-vdW-DF2's tests of this slab with Cl, CO and an adatom, a finer k-mesh than the energies' moved an energy of adsorption by up to 0.01 eV (0.6%), a wider cell (where the site was the same) by 0.007 eV (0.4%), and more held layers by 0.02 eV (1.1%), where the percentages are of those energies' mean size.", "method": "Plane-wave PAW DFT. rev-vdW-DF2 made the structures and vibrations, from starts that learned potentials proposed, and r²SCAN+rVV10, optB88-vdW and RPBE are single points on those structures. optB88-vdW is close kin to rev-vdW-DF2, so their agreement shows little, and RPBE has no dispersion, so it binds large fragments too weakly. A star marks what is adsorbed. Each fragment is alone in its cell on a clean face, where a film that grows is crowded and rough. Energies are electronic, with no zero-point energy unless they say so. The slab is Rh80, with its lowest 48 atoms held, in a cell of 1.16 nm² by 25 Å, with a dipole correction. Its k-mesh is 2×2 shifted for structures and 3×3 for energies, which are extrapolated from a Gaussian smearing of 0.2 eV. Each energy had a search for lower electronic states. rev-vdW-DF2's also tested for a magnet, and the other methods have spin only where it found one. Free molecules and solids were relaxed in rev-vdW-DF2 too, in cells and meshes of their own, and each method has one cutoff for them and the slab. Atoms count as bonded within 1.22 times the sum of their covalent radii plus 0.1 Å, and hollows of different stacking aren't told apart. Wavenumbers are with the slab held still, so by the reduced mass the stretch of a bond to one of its atoms is too low, by up to about half where that atom is much the lighter.", "search": "The learned potential PET-MAD relaxed 112 starts, which were made by docking it at random sites. It then tried 96 changes to the lowest. Another learned potential relaxed 144 more starts. DFT relaxed 5 of the proposed structures.", "known_errors": ["Against 9 binding energies of H, O and small molecules on Ru, Rh and Ir, derived from measurements, the mean absolute error was 0.33 eV (29% of the mean size) in rev-vdW-DF2, 0.49 (43%) in r²SCAN+rVV10, 0.33 (29%) in optB88-vdW and 0.29 (25%) in RPBE. In rev-vdW-DF2, all of them were too strong. RPBE's error is mostly that of NH₃ and two alkanes, which it binds too weakly or not at all. In rev-vdW-DF2, 7 differences between them of over 0.2 eV (0.61 on average) were 25% off, and 100% had the right sign. So rev-vdW-DF2 missed our pass mark (0.2 eV and 25%, with differences under 50% off and 85% right in sign). Trends between faces are barely tested. No measured case had a halogen, a precursor or a large ligand, or was on Mo or a compound.", "A random 75 early fragments were searched again, about three times as hard and from another seed. In rev-vdW-DF2 that found a state over 0.1 eV lower (3% of a mean formation energy) in 6 of them, by at most 0.8 eV. The larger ones among them had had about 50 to 65 starts on PET-MAD, where later ones have 112."], "first_starts_that_became_something_else_on_PET-MAD": {"CHCCCCHCHCC*": 3, "CCCHCHCCCC* + H*": 3, "cyclo[C(C)CCHCCCHCH]*": 2, "cyclo[CCCCHCCCHCH]*": 2, "others": 7}, "formation_energy_eV": {"reaction": "8 CH4(g) → CCHCCCHCHCC* + 14.5 H2(g)", "rev-vdW-DF2": 8.16, "r²SCAN+rVV10": 9.01, "optB88-vdW": 8.43, "RPBE": 10.86, "range": "2.70 eV, 30% of their mean size (0.85 eV without RPBE)", "signs": "agree"}, "in_rev-vdW-DF2": {"bonded": "C to 4 Rh (×2); C to 2 Rh (×3); C to 1 Rh", "bonds_to_the_slab_Å": {"C1–Rh(s)": [1.98, 2.03, 2.29, 2.38], "C2–Rh(s)": [2.07, 2.11], "C7–Rh(s)": [2.08, 2.11], "C8–Rh(s)": [2.02, 2.16], "C9–Rh(s)": [2.18], "C11–Rh(s)": [2.01, 2.02, 2.22, 2.35]}, "own_bonds_Å": {"C1–C2": 1.37, "C2–C3": 1.43, "C3–C5": 1.37, "C5–C7": 1.45, "C7–C8": 1.42, "C8–C9": 1.43, "C9–C11": 1.45}, "bader_charge_e": -1.07, "bader_charges_e": {"C1": -0.3, "C2": -0.24, "C3": 0.03, "C5": 0.01, "C7": -0.16, "C8": -0.2, "C9": -0.03, "C11": -0.37}, "work_function_eV": {"clean": 5.37, "with_it": 4.68}, "d_band_centre_of_the_bonded_atoms_when_clean_eV": -1.69, "largest_move_of_a_slab_atom_Å": 0.17, "wavenumbers_cm-1": "131 165 226 250 295 325 347 360 364 387 410 428 435 448 540 639 715 740 786 867 885 937 1047 1100 1117 1207 1302 1406 1467 1477 3020 3063 3087", "poses_and_their_eV_above_it_on_the_structures_mesh": [["C to 4 Rh (×2); C to 2 Rh (×3); C to 1 Rh", 0.0], ["C to 4 Rh (×2); C to 2 Rh (×3); C to 1 Rh (×3)", 0.14], ["C to 4 Rh; C to 2 Rh (×3); C to 1 Rh (×3); C to 3 Rh", 0.28], ["C to 4 Rh (×2); C to 2 Rh (×3); C to 1 Rh", 0.36], ["C to 4 Rh; C to 2 Rh (×3); C to 1 Rh; C to 3 Rh", 0.52]], "structure_Å": "C1 0.00 0.00 1.06; C2 -1.24 0.07 1.64; C3 -2.03 0.20 2.84; H4 -1.86 -0.47 3.69; C5 -2.96 1.20 2.82; H6 -3.59 1.42 3.68; C7 -3.03 2.01 1.62; C8 -3.11 3.41 1.48; C9 -2.58 4.64 2.00; H10 -2.00 4.79 2.92; C11 -2.92 5.68 1.04; Rh(s) -1.65 1.46 0.17; Rh(s) -1.63 -1.27 0.07; Rh(s) 1.08 1.42 0.09; Rh(s) 1.12 -1.30 0.07; Rh(s) -4.35 1.42 0.07; Rh(s) -4.35 4.10 0.05; Rh(s) -1.60 4.16 0.12; Rh(s) -4.30 6.80 0.09; Rh(s) -1.61 6.87 0.06"}, "run_times": ["a search for a fragment's poses with the learned potential PET-MAD (91 atoms): 911 s on 16 vCPUs (AMD EPYC).", "relaxations with a learned potential, and not DFT (91 atoms): 22 s on one shared H100.", "rev-vdW-DF2 relaxation of a slab, 6 runs (80 to 91 atoms): 67 to 234 s each on 16 vCPUs (AMD EPYC, Intel Xeon).", "rev-vdW-DF2 single point on a slab, with a search for lower electronic states, 3 runs (80 to 91 atoms): 36 to 2,402 s each on 16 vCPUs (AMD EPYC, Intel Xeon).", "r²SCAN+rVV10 single point on a slab, with a search for lower electronic states, 2 runs (80 to 91 atoms): 157 to 193 s each on 16 vCPUs (AMD EPYC).", "optB88-vdW single point on a slab, with a search for lower electronic states, 2 runs (80 to 91 atoms): 100 to 129 s each on 16 vCPUs (Intel Xeon).", "RPBE single point on a slab, with a search for lower electronic states, 2 runs (80 to 91 atoms): 119 to 153 s each on 16 vCPUs (Intel Xeon).", "rev-vdW-DF2 force constants of an adsorbate by finite differences in the DFT code, 2 runs (91 atoms): 1,521 to 1,715 s each on 16 vCPUs (Intel Xeon)."]}